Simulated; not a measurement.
{"material": "amorphous Fe₆₉B₁₈Al₈Hf₅", "nominal_atomic_percent": {"Al": 8.0, "B": 18.0, "Fe": 69.0, "Hf": 5.0}, "how_its_cells_were_made": "The learned potential PET-OMat-S 1.0 cooled 4 melts of about 100 atoms (starting temperature 2500 to 2900 K) at 68 to 79 K/ps, with its pressure corrected to DFT's, to 45% of their starting temperature, and then to 300 K in a few ps. VASP, in r²SCAN at one k-point, with collinear spin from a ferromagnetic start, then relaxed each glass's atoms and volume at 0 K. So fast a quench leaves more disorder than a real glass has, and the composition may really crystallise or unmix.", "cell": "Number 2 of 4. One cell's values scatter about the glass's.", "atoms_in_the_cell": {"Al": 8, "B": 18, "Fe": 69, "Hf": 5}, "structure": {"method": "A learned potential's quench, relaxed in r²SCAN by VASP.", "cubic_cell_side_angstrom": 10.424, "positions_angstrom": {"Al": [[2.44, 2.86, 9.54], [9.32, 2.46, 7.25], [6.66, 6.75, 6.64], [5.18, 7.01, 2.51], [5.02, 0.19, 7.54], [3.03, 6.99, 9.05], [6.16, 9.76, 9.8], [10.07, 7.96, 1.35]], "B": [[9.75, 2.75, 3.4], [10.31, 9.51, 4.42], [4.21, 5.14, 6.68], [9.95, 9.18, 6.09], [0.6, 10.01, 9.43], [8.76, 6.66, 0.04], [3.05, 0.85, 6.45], [3.83, 1.15, 9.45], [0.81, 4.4, 6.73], [8.83, 1.24, 3.38], [4.79, 0.04, 3.26], [6.34, 2.8, 4.34], [7.38, 4.36, 4.2], [0.48, 3.12, 0.38], [7.7, 4.57, 1.61], [8.22, 9.38, 9.06], [6.76, 10.38, 5.7], [5.69, 3.98, 9.42]], "Fe": [[2.43, 2.11, 4.99], [7.1, 6.46, 4.26], [0.7, 6.32, 7.43], [5.03, 8.14, 7.94], [5.21, 5.64, 8.34], [1.93, 4.7, 0.58], [3.02, 6.84, 6.41], [1.23, 8.59, 7.95], [7.77, 0.94, 8.57], [0.3, 3.1, 5.17], [4.24, 3.39, 4.14], [4.33, 5.16, 0.22], [7.82, 8.49, 0.63], [0.69, 6.39, 9.96], [5.16, 7.58, 0.08], [0.12, 1.65, 9.29], [4.82, 1.13, 5.12], [5.45, 1.96, 2.68], [6.0, 3.3, 0.87], [6.04, 4.31, 5.77], [2.62, 4.48, 5.59], [3.66, 9.42, 9.65], [5.91, 4.65, 2.8], [8.89, 0.48, 5.47], [9.07, 7.72, 7.09], [2.51, 4.81, 8.04], [9.83, 1.83, 1.59], [0.26, 4.11, 8.84], [9.7, 7.39, 3.86], [2.82, 7.37, 3.85], [9.72, 4.9, 0.94], [3.13, 9.2, 6.75], [9.73, 8.12, 9.3], [9.33, 10.39, 0.14], [1.27, 9.13, 2.79], [9.75, 10.25, 7.86], [1.51, 2.49, 7.21], [0.98, 0.28, 6.05], [3.12, 1.29, 2.97], [1.27, 3.46, 2.72], [3.61, 3.14, 1.55], [1.59, 8.64, 0.09], [3.69, 9.11, 2.13], [5.77, 1.88, 9.45], [7.18, 7.47, 8.99], [6.86, 5.57, 0.03], [8.82, 5.63, 8.68], [8.33, 2.72, 4.95], [4.66, 6.0, 4.81], [0.54, 0.98, 3.62], [0.85, 5.72, 4.83], [2.2, 0.51, 8.38], [7.15, 9.27, 7.29], [0.91, 6.11, 2.41], [3.25, 5.18, 2.82], [9.27, 4.77, 3.33], [2.8, 10.0, 4.47], [7.3, 0.86, 1.17], [8.0, 6.63, 2.1], [6.27, 9.32, 2.24], [7.96, 8.72, 4.91], [7.1, 3.89, 7.89], [1.15, 8.1, 5.41], [8.89, 9.68, 2.77], [6.78, 1.81, 6.54], [7.77, 2.85, 2.6], [4.65, 0.62, 0.92], [6.93, 0.63, 3.87], [2.88, 7.02, 1.22]], "Hf": [[8.39, 3.03, 10.09], [8.91, 5.14, 6.01], [1.8, 0.74, 0.87], [5.17, 8.69, 4.96], [4.27, 2.85, 7.37]]}}, "density": {"method": "The volume that VASP's r²SCAN gave after the learned potential's quench.", "known_error": "Against 31 measured amorphous metals it was 3% high on average, and its root-mean-square error in a change was 9%.", "g_per_cm3": 7.56}}